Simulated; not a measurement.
{"formula": "C11H6Cl2FN", "space_group": "P-1", "property": "relaxed structure and formation energy", "method": {"name": "r²SCAN+rVV10", "program": "dft", "known_error": "On molecular and organic crystals with hydrogen in our tests, none with a Hubbard U, it put 14 formation energies 0.1 eV per atom below their measured enthalpies, and made volumes 5% too small, on average. Its competing phases and elements may have used any of our builds. Put on one zero, their energies agreed within 0.13 meV per atom in nine of ten, but about one magnetic run in fifty ended in another state."}, "notes": ["The hull is built from a list of measured and predicted phases of these elements, in the same method. Most of those were relaxed by a learned potential and then loosely by DFT, which in a few left the potential's cell as it was.", "The formation energy leaves out zero-point energy, which matters with so much hydrogen.", "The cohesive energy is relative to free atoms, and not to free molecules.", "An organic compound can lie far above the hull and still keep, since its bonds change only over high barriers.", "The groups are judged by their atoms' distances, and leave out bonds to metals.", "A label such as C1 counts that element's sites, in the structure's order.", "The formation energy is relative to graphite, H₂ molecules, N₂ molecules, Cl₂ molecules and F₂ molecules.", "Our list of phases has no other structure of this formula, so none was compared.", "In a crystal of molecules, the gap in r²SCAN+rVV10 was typically 35 to 45% narrower than by G₀W₀ in our tests."], "values": {"formation_energy_eV_per_atom": -0.118, "energy_above_hull_meV_per_atom": 305, "cohesive_energy_eV_per_atom": 5.22, "band_gap_eV": 3.46, "gap_is_direct": false, "least_direct_gap_eV": 3.69, "density_g_per_cm3": 1.7, "volume_Å3_per_atom": 11.28, "magnetic_order": "none", "covalent_groups_of_non_metals_per_formula_unit": {"C11H6Cl2FN": 1}, "dimensions_of_bonding": 0, "is_polar": false, "nearest_neighbours_Å": {"C–H": 1.08, "C–N": 1.31, "C–F": 1.35, "C–C": 1.38, "C–Cl": 1.73}, "neighbours": {"C1, C3, C5, C6 and C8": "1 H at 1.08 Å and 2 C at 1.38 to 1.40 Å (C–C–C 116 to 121°)", "C2 and C7": "3 C at 1.39 to 1.48 Å", "C4 and C9": "2 C at 1.39 to 1.40 Å (121° apart) and 1 Cl at 1.73 Å", "C10": "1 N at 1.31 Å, 1 F at 1.35 Å and 1 C at 1.39 Å", "C11": "1 H at 1.09 Å, 1 N at 1.34 Å and 1 C at 1.39 Å (N–C–C 123°)", "H1, H2, H3, H4, H5 and H6": "1 C at 1.08 to 1.09 Å", "N": "2 C at 1.31 and 1.34 Å (117° apart)", "Cl1 and Cl2": "1 C at 1.73 Å", "F": "1 C at 1.35 Å"}, "lowest_mixture_of_other_formulas": [{"formula": "C", "share_of_atoms": 0.524}, {"formula": "NH4(HCl)3Cl", "space_group": "R3c", "share_of_atoms": 0.238, "formation_energy_eV_per_atom": -0.674, "structure_is_by_analogy": true}, {"formula": "NH4(HF)3F", "space_group": "R3c", "share_of_atoms": 0.143, "formation_energy_eV_per_atom": -1.365, "structure_is_from": "the Materials Project"}, {"formula": "NH4Cl", "space_group": "P-43m", "share_of_atoms": 0.095, "formation_energy_eV_per_atom": -0.706, "structure_is_from": "the Materials Project"}], "energy_above_that_mixture_meV_per_atom": 305}, "measured": ["Measured at an unlisted temperature: a = 3.889 Å, b = 11.101 Å, c = 12.054 Å, α = 101.53°, β = 94.93° and γ = 92.06° (Elahi et al., Acta Crystallographica E, 2012; COD 2235433). The relaxed volume is 6.6% smaller. In the measured cell, the relaxed fractional coordinates put every atom but H within 0.14 Å of its measured place, and every H within 0.31 Å. A measured place of H is often rough, above all where it was found with X-rays, which hardly see H and put it too near the atom that it is bonded to.", "Measured: volume 12.08 Å³/atom (296 K, diffraction)."], "structure": {"cell": {"a": 3.716, "b": 11.001, "c": 11.929, "alpha": 102.2, "beta": 95.8, "gamma": 91.03}, "sites": [["C", "2i", 0.0762, 0.0543, 0.3115], ["C", "2i", 0.0779, 0.8263, 0.2123], ["C", "2i", 0.0886, 0.4295, 0.8123], ["C", "2i", 0.0832, 0.6396, 0.291], ["C", "2i", 0.0901, 0.2456, 0.8913], ["C", "2i", 0.1409, 0.178, 0.3088], ["C", "2i", 0.1526, 0.96, 0.2191], ["C", "2i", 0.1704, 0.3714, 0.9036], ["C", "2i", 0.1695, 0.7662, 0.3032], ["C", "2i", 0.2812, 0.2004, 0.2114], ["C", "2i", 0.2889, 0.997, 0.1263], ["H", "2i", 0.0412, 0.9686, 0.6158], ["H", "2i", 0.0837, 0.2538, 0.3781], ["H", "2i", 0.1542, 0.5273, 0.8194], ["H", "2i", 0.165, 0.2008, 0.9625], ["H", "2i", 0.3003, 0.4241, 0.9852], ["H", "2i", 0.3517, 0.9285, 0.0518], ["N", "2i", 0.3535, 0.116, 0.1226], ["Cl", "2i", 0.1899, 0.5665, 0.4038], ["Cl", "2i", 0.4026, 0.8462, 0.4311], ["F", "2i", 0.3519, 0.3187, 0.2043]], "relaxed_in": "r²SCAN+rVV10", "before_relaxation": {"source": "a measured one from the Crystallography Open Database", "space_group": "P-1", "cell": {"a": 3.889, "b": 11.101, "c": 12.054, "alpha": 101.53, "beta": 94.93, "gamma": 92.06}, "sites": [["C", "2i", 0.0751, 0.0533, 0.3085], ["C", "2i", 0.0754, 0.8273, 0.2154], ["C", "2i", 0.0824, 0.4242, 0.8031], ["C", "2i", 0.0869, 0.6442, 0.2953], ["C", "2i", 0.0927, 0.2449, 0.8839], ["C", "2i", 0.1419, 0.1742, 0.3037], ["C", "2i", 0.1503, 0.96, 0.2196], ["C", "2i", 0.1678, 0.3682, 0.8925], ["C", "2i", 0.168, 0.7688, 0.3048], ["C", "2i", 0.2801, 0.1956, 0.2083], ["C", "2i", 0.2863, 0.9963, 0.1285], ["H", "2i", 0.0204, 0.9664, 0.6288], ["H", "2i", 0.0958, 0.2383, 0.3621], ["H", "2i", 0.1384, 0.5076, 0.8089], ["H", "2i", 0.155, 0.2087, 0.9454], ["H", "2i", 0.2781, 0.4145, 0.9599], ["H", "2i", 0.3351, 0.9352, 0.068], ["N", "2i", 0.3522, 0.1134, 0.1218], ["Cl", "2i", 0.1995, 0.5732, 0.4072], ["Cl", "2i", 0.3964, 0.8499, 0.4285], ["F", "2i", 0.3508, 0.313, 0.1992]]}}, "notes_on_the_results": {"notes": ["DFT reaches this structure both by itself and after a learned potential has taken the relaxation's first steps. No distortion of lower symmetry was looked for, except any that an order of spins or orbitals brings, so the crystal may be unstable against one.", "Its volume ends 7% smaller than in the measured structure from which it began. The calculation leaves out thermal and zero-point expansion.", "The strongest bonds, judged by their lengths, form separate C₁₁H₆NCl₂F groups, and the shortest contact between those is H–H at 2.16 Å. Between atoms other than H it is C–F at 3.27 Å.", "No moments survive from a start with parallel spins.", "The band gap is indirect, from the zone-boundary point k = (0, 0, 0.5) to the zone-boundary point k = (0.5, 0, −0.5). The least direct gap lies at Γ. Here k is in the reciprocal axes of the conventional cell."]}, "run_times": {"relaxation_and_ground_state": ["The learned potential PET-MAD, first guess at the structure, which DFT may not use (42 atoms): 38 s on 4 vCPUs (AMD EPYC).", "r²SCAN+rVV10 single point, 2 runs (42 atoms, 20 k-points, spin-polarised): 10 to 11 s each on 16 vCPUs (AMD EPYC).", "r²SCAN+rVV10 relaxation, 5 runs (42 atoms): from 11 s (20 k-points, 2 steps) to 26 s (20 k-points, 13 steps) on 16 vCPUs (AMD EPYC), summing to 98 s.", "r²SCAN+rVV10 single point with band energies, 2 runs (42 atoms, 20 k-points): 11 s (bands at 36 k-points) and 22 s (bands at 88 k-points) on 16 vCPUs (AMD EPYC).", "Together these used 43 vCPU-minutes."]}}